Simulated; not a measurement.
{"material": "amorphous SiO₂/largely crystalline HfO₂ with an oxide layer of 75% Pa and 25% V", "family": "dipole layers between amorphous silica and largely crystalline hafnia", "design": {"dopant": "V", "codopant": "Pa", "share": 75}, "added_cations_1e14_per_cm2": {"Pa": 5.44, "V": 1.81}, "method": "Learned potentials made this structure. NEP89 quenched the two films, and PET-MAD relaxed them, and then, with every mass set to 25 u, melted the middle of the stack at 5000 K, held it at 3200 K for 4.5 ps, cooled it to 1400 K in 9 ps and then to 100 K, and relaxed it. r²SCAN at 500 eV (PAW, Γ point, dipole correction) then relaxed it for up to 12 steps, towards 0.12 eV/Å. Atoms tagged 0 stayed where the potentials put them, and those tagged 2 moved as one body. The undoped stacks' and crystalline oxides' values were calculated beforehand in the DFT code, with the same PAW files. A threshold shift is the vacuum step of a blank, which is the same stack with a layer of HfO₂, less this stack's.", "check_against_measurements": "This method missed its check: for six elements, differences between mean shifts were 0.32 V off, where 0.25 was allowed and predicting no change gives 0.44. That supports a large change's direction, and not its size. The other quantities are unchecked. No measured shift was compared for Pa. No measured shift was compared for V.", "limits": "There is no silicon channel, gate metal or fixed charge, and the layer was put at the interface by hand. The potentials have no explicit long-range electrostatics. PET-MAD's energies favour large dipoles more than r²SCAN's do, so it probably exaggerates differences between layers. The slab's free faces can set its gap. The melt's height is fixed by an assumed volume for each oxide, which the added thickness mostly repeats.", "note": "This is one small glass. Its step scatters from glass to glass by 0.6 to 1.2 V, depending on the layer, so only the mean of many is a prediction. A state's shares are as the DFT code divides it among the atoms, and another division would give other shares.", "zero_of_the_shifts": "The blank only adds HfO₂ to HfO₂, which should shift nothing, yet its vacuum step lies 0.26 ± 0.05 V from that of the stack with no layer, for an unknown cause. So the zero of these shifts is unsure by about that much, and those from the blank were mostly more negative than the measured ones.", "threshold_shift_of_all_cells_V": {"mean": -0.267, "standard_error": 0.06, "cells": 127, "mean_from_the_stack_with_no_layer": -0.001}, "r2SCAN": {"vacuum_step_hafnia_less_silica_eV": -1.264, "slab_gap_eV": 2.746, "highest_filled_state_shares": {"Si": 0.0, "O": 0.94, "Hf": 0.05, "Pa": 0.01, "V": 0.0}, "lowest_empty_state_shares": {"Si": 0.01, "O": 0.27, "Hf": 0.01, "Pa": 0.09, "V": 0.62}, "threshold_shift_V": -0.262, "largest_force_left_eV_per_angstrom": 0.073, "dopants": {"Pa": {"effective_coordination_number": 4.74, "oxygen_bond_angstrom": 2.136, "share_of_its_oxygens_on_Si": 0.15, "share_of_its_oxygens_on_Hf": 0.67}, "V": {"effective_coordination_number": 3.88, "oxygen_bond_angstrom": 1.7, "share_of_its_oxygens_on_Si": 0.38, "share_of_its_oxygens_on_Hf": 0.25}}, "Si_O_Si_bridges": 42, "oxygens_on_one_Si": 12, "O_O_bonds": 0}, "structure_from_the_learned_potentials": {"cell_angstrom": [10.5, 10.5, 30.0], "elements": "Si Si O O Si O Si O Si Si O O O O O O Si O O Si O O Si O O O O O Si O O O O Si O O Si Si O O Si O Si Si O O Si Si O O O O O O Si O O O O O O O Si O O Si O Si Si O O Si O O O Hf Hf O Hf Hf O Hf Hf O O O O O O Hf O O O O O O O O O Hf Hf O O O Hf Hf O O O Hf O O O O Hf O Hf O O Hf Hf O Hf Hf Hf Hf O O O O O Hf O Hf O O O O O Hf O O O Hf O Pa O O O O O O Pa Pa Pa O O O O V O O Pa O V O O O O O O Pa", "tags": "1010111100011110001000011011000000011001111000111010100111000110000100011122122211121221221112212221211211121222212111221211212111222211212111221111111111111111111111111111", "positions_angstrom": [[0.73, 2.85, 12.083], [3.743, 7.962, 6.182], [6.787, 8.146, 12.418], [6.683, 7.696, 8.077], [7.279, 6.88, 13.343], [1.291, 7.81, 9.507], [0.54, 1.937, 15.078], [2.709, 5.618, 9.227], [7.82, 4.75, 7.235], [2.595, 2.684, 7.512], [5.491, 1.182, 6.349], [4.239, 0.67, 10.731], [3.442, 5.654, 12.386], [0.666, 3.192, 16.057], [2.046, 3.592, 11.529], [7.615, 5.301, 8.754], [2.109, 6.927, 8.492], [10.08, 1.79, 8.348], [6.247, 9.652, 10.191], [6.416, 6.373, 8.962], [4.412, 10.348, 8.311], [3.906, 3.559, 7.831], [4.159, 0.345, 6.774], [8.308, 5.815, 12.7], [7.183, 1.858, 16.768], [9.396, 4.462, 7.072], [6.003, 6.929, 10.412], [4.264, 3.214, 12.81], [6.806, 7.455, 6.466], [1.114, 6.364, 7.36], [6.284, 1.548, 8.845], [2.072, 2.208, 8.948], [2.573, 7.153, 5.33], [4.028, 4.717, 8.952], [5.128, 5.672, 8.299], [0.371, 1.746, 10.919], [0.057, 8.837, 9.306], [6.64, 1.864, 7.28], [7.368, 5.939, 6.21], [3.59, 0.258, 13.244], [0.579, 8.952, 12.059], [1.074, 2.182, 13.532], [8.736, 4.283, 13.124], [9.496, 8.738, 6.538], [3.752, 9.564, 5.882], [1.523, 3.654, 6.838], [3.469, 10.107, 11.728], [0.738, 1.367, 9.387], [4.404, 4.108, 10.396], [0.493, 5.216, 5.142], [3.77, 5.408, 15.373], [6.892, 3.44, 7.003], [4.305, 8.701, 11.635], [9.544, 8.254, 8.099], [1.056, 6.641, 5.768], [7.776, 7.673, 14.647], [9.98, 8.906, 10.821], [0.796, 10.27, 9.06], [3.296, 7.754, 7.747], [2.926, 1.389, 6.621], [8.011, 1.134, 6.882], [1.881, 9.898, 11.597], [3.513, 4.198, 11.752], [10.473, 7.84, 5.585], [5.292, 7.533, 5.85], [9.605, 1.288, 6.854], [10.063, 10.273, 6.472], [5.346, 0.358, 9.528], [0.107, 3.94, 6.134], [7.954, 8.522, 5.995], [10.096, 2.412, 5.746], [5.842, 8.376, 11.134], [3.37, 2.014, 18.0], [1.672, 8.448, 15.004], [1.957, 4.022, 23.041], [8.677, 0.521, 24.423], [4.805, 0.598, 20.782], [4.675, 7.527, 22.847], [3.43, 0.523, 24.432], [6.091, 2.273, 23.322], [5.982, 5.989, 13.811], [1.922, 9.123, 19.386], [7.686, 2.213, 14.779], [9.928, 4.025, 22.836], [5.836, 7.69, 19.073], [9.926, 0.524, 22.84], [4.726, 2.276, 24.799], [3.438, 2.089, 20.733], [4.676, 0.527, 22.844], [0.844, 5.773, 23.322], [8.63, 9.358, 20.974], [3.503, 9.546, 20.526], [0.698, 2.268, 21.22], [9.925, 7.524, 22.837], [1.956, 7.525, 23.042], [2.725, 9.249, 17.588], [9.974, 2.276, 24.796], [7.534, 9.274, 24.846], [7.533, 5.769, 24.851], [6.335, 9.022, 15.451], [6.091, 9.273, 23.324], [7.518, 8.885, 16.999], [9.95, 7.626, 16.158], [2.283, 2.274, 24.858], [1.545, 5.763, 19.241], [9.886, 0.522, 20.591], [5.799, 0.584, 19.032], [2.284, 9.274, 24.857], [0.54, 7.653, 19.135], [3.428, 7.523, 24.434], [7.206, 0.523, 23.031], [4.676, 4.031, 22.847], [1.956, 0.523, 23.044], [5.92, 9.308, 21.212], [0.843, 2.273, 23.326], [5.895, 2.314, 21.255], [9.815, 7.67, 20.73], [8.435, 7.392, 19.265], [9.975, 9.27, 24.797], [8.68, 7.52, 24.423], [9.649, 3.783, 20.748], [7.532, 2.271, 24.845], [1.926, 2.448, 19.472], [4.66, 7.672, 20.678], [0.842, 9.272, 23.325], [10.407, 5.043, 16.156], [7.206, 4.023, 23.032], [2.958, 4.366, 19.779], [7.65, 3.103, 12.947], [9.02, 10.498, 18.76], [7.202, 7.521, 23.039], [3.428, 4.023, 24.433], [9.975, 5.771, 24.794], [8.679, 4.021, 24.421], [0.359, 5.806, 21.084], [7.636, 10.331, 14.749], [4.726, 5.774, 24.808], [1.118, 0.555, 19.31], [2.283, 5.774, 24.853], [4.737, 3.887, 20.641], [0.44, 3.871, 19.191], [8.704, 2.098, 20.563], [4.728, 9.276, 24.803], [6.089, 5.771, 23.33], [5.685, 3.874, 18.803], [9.579, 9.281, 15.339], [0.863, 5.636, 14.487], [8.108, 4.963, 20.278], [0.671, 9.219, 21.178], [6.059, 6.246, 16.629], [5.976, 3.688, 15.526], [10.243, 9.496, 13.33], [7.371, 9.363, 19.083], [7.182, 5.689, 18.569], [3.059, 9.901, 15.693], [1.277, 7.551, 12.402], [9.509, 1.399, 14.949], [5.128, 10.436, 16.378], [3.716, 1.968, 15.304], [4.351, 1.804, 13.783], [8.918, 4.132, 14.757], [8.704, 5.106, 17.391], [2.486, 6.737, 13.967], [1.21, 0.581, 15.695], [5.446, 5.308, 15.348], [2.96, 7.168, 19.791], [5.471, 5.777, 21.074], [10.058, 3.94, 12.245], [5.93, 1.41, 13.957], [4.417, 8.376, 14.871], [1.36, 5.664, 17.33], [5.292, 2.024, 17.351]]}, "structure_after_r2SCAN": {"cell_angstrom": [10.5, 10.5, 30.0], "elements": "Si Si O O Si O Si O Si Si O O O O O O Si O O Si O O Si O O O O O Si O O O O Si O O Si Si O O Si O Si Si O O Si Si O O O O O O Si O O O O O O O Si O O Si O Si Si O O Si O O O Hf Hf O Hf Hf O Hf Hf O O O O O O Hf O O O O O O O O O Hf Hf O O O Hf Hf O O O Hf O O O O Hf O Hf O O Hf Hf O Hf Hf Hf Hf O O O O O Hf O Hf O O O O O Hf O O O Hf O Pa O O O O O O Pa Pa Pa O O O O V O O Pa O V O O O O O O Pa", "tags": "1010111100011110001000011011000000011001111000111010100111000110000100011122122211121221221112212221211211121222212111221211212111222211212111221111111111111111111111111111", "positions_angstrom": [[0.904, 2.918, 12.078], [3.743, 7.962, 6.182], [6.979, 8.207, 12.347], [6.683, 7.696, 8.077], [7.55, 7.058, 13.362], [1.308, 7.829, 9.496], [0.819, 2.044, 15.05], [2.711, 5.617, 9.229], [7.82, 4.75, 7.235], [2.595, 2.684, 7.512], [5.491, 1.182, 6.349], [4.318, 0.694, 10.74], [3.638, 5.712, 12.368], [0.983, 3.306, 16.014], [2.207, 3.639, 11.474], [7.615, 5.301, 8.754], [2.109, 6.927, 8.492], [10.08, 1.79, 8.348], [6.278, 9.644, 10.152], [6.416, 6.373, 8.962], [4.412, 10.348, 8.311], [3.906, 3.559, 7.831], [4.159, 0.345, 6.774], [8.611, 6.0, 12.76], [7.568, 2.062, 16.804], [9.396, 4.462, 7.072], [6.019, 6.938, 10.418], [4.42, 3.284, 12.825], [6.806, 7.455, 6.466], [1.114, 6.364, 7.36], [6.284, 1.548, 8.845], [2.072, 2.208, 8.948], [2.573, 7.153, 5.33], [4.028, 4.717, 8.952], [5.128, 5.672, 8.299], [0.43, 1.823, 10.94], [0.061, 8.84, 9.322], [6.64, 1.864, 7.28], [7.368, 5.939, 6.21], [3.767, 0.321, 13.272], [0.73, 8.969, 12.055], [1.358, 2.254, 13.502], [8.995, 4.459, 13.211], [9.496, 8.738, 6.538], [3.752, 9.564, 5.882], [1.523, 3.654, 6.838], [3.586, 10.153, 11.771], [0.736, 1.39, 9.405], [4.512, 4.134, 10.371], [0.493, 5.216, 5.142], [4.093, 5.618, 15.378], [6.892, 3.44, 7.003], [4.421, 8.732, 11.731], [9.544, 8.254, 8.099], [1.056, 6.641, 5.768], [8.052, 7.945, 14.608], [10.07, 8.889, 10.872], [0.772, 10.288, 9.096], [3.296, 7.754, 7.747], [2.926, 1.389, 6.621], [8.011, 1.134, 6.882], [2.002, 9.953, 11.592], [3.665, 4.242, 11.747], [10.473, 7.84, 5.585], [5.292, 7.533, 5.85], [9.605, 1.288, 6.854], [10.063, 10.273, 6.472], [5.372, 0.351, 9.514], [0.107, 3.94, 6.134], [7.954, 8.522, 5.995], [10.096, 2.412, 5.746], [5.933, 8.387, 11.139], [3.782, 2.07, 18.053], [2.079, 8.661, 14.922], [2.49, 4.072, 23.144], [9.21, 0.571, 24.526], [5.318, 0.661, 20.881], [5.208, 7.577, 22.951], [3.963, 0.573, 24.536], [6.624, 2.322, 23.425], [6.296, 6.138, 13.893], [2.418, 9.147, 19.518], [7.927, 2.261, 14.77], [10.461, 4.075, 22.94], [6.338, 7.722, 19.164], [10.46, 0.574, 22.944], [5.259, 2.326, 24.902], [3.962, 2.143, 20.811], [5.209, 0.577, 22.948], [1.377, 5.823, 23.426], [9.155, 9.433, 21.055], [4.031, 9.587, 20.605], [1.228, 2.324, 21.33], [10.458, 7.574, 22.941], [2.489, 7.575, 23.146], [3.039, 9.303, 17.645], [10.507, 2.326, 24.9], [8.067, 9.324, 24.95], [8.067, 5.819, 24.955], [6.651, 9.192, 15.598], [6.624, 9.323, 23.428], [7.902, 9.006, 17.108], [10.306, 7.73, 16.035], [2.817, 2.323, 24.961], [2.026, 5.799, 19.329], [10.416, 0.588, 20.702], [6.279, 0.674, 19.107], [2.818, 9.324, 24.96], [1.019, 7.687, 19.261], [3.962, 7.573, 24.538], [7.739, 0.573, 23.134], [5.209, 4.08, 22.95], [2.489, 0.573, 23.148], [6.456, 9.368, 21.276], [1.376, 2.323, 23.429], [6.406, 2.368, 21.359], [10.299, 7.696, 20.837], [8.877, 7.504, 19.389], [10.508, 9.319, 24.9], [9.213, 7.57, 24.527], [10.158, 3.851, 20.864], [8.066, 2.321, 24.949], [2.423, 2.501, 19.578], [5.165, 7.728, 20.77], [1.376, 9.322, 23.429], [10.775, 5.185, 16.178], [7.739, 4.073, 23.135], [3.457, 4.416, 19.867], [7.88, 3.304, 13.039], [9.511, 10.612, 18.867], [7.736, 7.571, 23.142], [3.962, 4.073, 24.537], [10.508, 5.82, 24.897], [9.212, 4.07, 24.525], [0.896, 5.855, 21.194], [7.909, 10.528, 14.875], [5.259, 5.824, 24.912], [1.638, 0.593, 19.444], [2.816, 5.824, 24.957], [5.23, 3.939, 20.762], [0.94, 3.906, 19.299], [9.227, 2.161, 20.714], [5.261, 9.326, 24.906], [6.622, 5.821, 23.433], [6.176, 3.952, 18.928], [9.908, 9.449, 15.365], [1.322, 5.791, 14.559], [8.682, 5.084, 20.366], [1.18, 9.248, 21.289], [6.43, 6.25, 16.705], [6.163, 3.738, 15.536], [10.43, 9.549, 13.338], [7.875, 9.481, 19.217], [7.619, 5.807, 18.708], [3.376, 10.06, 15.794], [1.478, 7.597, 12.426], [9.784, 1.55, 14.88], [5.451, 10.603, 16.49], [3.986, 1.98, 15.314], [4.577, 1.863, 13.77], [9.223, 4.347, 14.827], [9.117, 5.292, 17.489], [2.844, 6.919, 13.923], [1.422, 0.651, 15.691], [5.755, 5.406, 15.402], [3.465, 7.214, 19.873], [5.995, 5.828, 21.149], [10.281, 4.041, 12.309], [6.169, 1.475, 13.886], [4.755, 8.596, 14.959], [1.699, 5.717, 17.431], [5.709, 2.169, 17.454]]}, "run_times": ["melt and quench of 2 cells with the learned potential PET-MAD, 64 runs (172 atoms): 1,989 to 6,439 s each on 4 vCPUs (AMD EPYC, Intel Xeon).", "r²SCAN relaxation, 128 runs (172 atoms): 423 to 2,079 s each on 16 vCPUs (AMD EPYC, Intel Xeon).", "HSE06 single point, 4 runs (172 atoms): 623 to 1,666 s each on 16 vCPUs (AMD EPYC, Intel Xeon)."]}